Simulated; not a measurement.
{"formula": "IrS2", "space_group": "Pnma", "property": "the paramagnet's gap, local moments and mass enhancement, from its d electrons' repulsion", "method": {"name": "DFT+DMFT, starting from the crystal as relaxed in r²SCAN", "program": "w2dynamics 1.1.5; Quantum ESPRESSO 7.5; TRIQS 4.0.2", "settings": {"double_counting": "fixed", "kelvin": 600, "anion_u": true}, "run_in": "r²SCAN+DMFT at 600 K with a fixed double counting", "by_quantity": ["band gap: r²SCAN+DMFT at 600 K with a fixed double counting, paramagnetic"], "in_general": "Dynamical mean-field theory solves open d shells' density–density repulsion by quantum Monte Carlo, without magnetic order, spin–orbit coupling or correlations between atoms. It starts from DFT, with a fixed U lowering anions' p levels. U is from linear response (±0.5 eV), and J 70% of the atom's. Gaps are mostly within 1 eV of measurement (Fe₂O₃'s is nearly doubled), γ within about threefold. Some Mott insulators stay metallic. Its bands are r²SCAN's, or PBEsol's if that loop fails, lets a d count run away or loses a high spin. In our tests its gaps on r²SCAN's and PBEsol's bands differed by up to about 0.8 eV, either way. On r²SCAN's its γ was lower in 9 of 10 metals, typically by 15%, and so further below measurement in 8. On r²SCAN's bands over a third of the high-spin oxides of Mn, Fe and Co didn't settle, and so got no values. On PBEsol's, the fluoride MnF₂'s gap is 2 to 4 eV too narrow. Quantum ESPRESSO gives the bands and U. TRIQS gives the orbitals and lattice sums, and w2dynamics the Monte Carlo, which TRIQS repeats. Our own scripts run the loop, fit the self-energy, and derive gaps, masses and γ.", "caveats": ["A broad band may give none, though it holds many states. The gap is found from a self-energy that is continued from imaginary frequencies, so gaps that differ by under about 0.4 eV may differ only by noise.", "Hund's coupling, the double counting and the use of a U on anions were chosen here to suit measured gaps, masses and heat capacities, perhaps including this crystal's."]}, "caution": "Some of these results are doubtful; see the notes after them.", "values": {"paramagnet's_state_by_DMFT_(insulator_semimetal_bad_metal_damped_metal_or_Fermi_liquid)": "insulator", "paramagnet's_gap_by_DMFT_in_eV": 1.1, "magnetic_ions'_share_of_the_states_at_the_poorer_edge_of_the_gap_by_DMFT_taken_as_0_if_there_is_no_gap_or_a_wide_band_sets_it_in_%": 0, "mass_enhancement_by_DMFT": null, "electronic_heat_capacity_coefficient_γ_by_DMFT_per_formula_unit_in_mJ/(mol_K²)": null, "paramagnet's_largest_lasting_local_moment_along_one_axis_by_DMFT_in_μB": 0.0, "largest_instantaneous_local_moment_along_one_axis_by_DMFT_in_μB": 1.23}, "structure": {"cell": {"a": 19.947, "b": 3.58, "c": 5.655}, "sites": [["Ir", "4c", 0.0773, 0.25, 0.0733], ["Ir", "4c", 0.3039, 0.25, 0.0588], ["S", "4c", 0.1236, 0.25, 0.4531], ["S", "4c", 0.2633, 0.25, 0.6793], ["S", "4c", 0.3591, 0.25, 0.4366], ["S", "4c", 0.4914, 0.25, 0.7232]], "relaxed_in": "r²SCAN", "starting_structure": "a measured one from the Crystallography Open Database"}, "notes_on_the_results": {"notes": ["DFT+DMFT of the paramagnet at 600 K, by w2dynamics and TRIQS on Quantum ESPRESSO's r²SCAN bands without spin (with a GGA's pseudopotentials). The p levels are lowered by a fixed U, from linear response in other compounds: 3 eV on S. The d shells have U from linear response in PBEsol and J at 70% of the free atom's: 4.4 and 0.60 eV for Ir1; 4.6 and 0.60 eV for Ir2. Spin–orbit coupling is left out, though in Ir it can decide the state. The double counting is fixed at the bands' own d counts, which holds the shells near those, in place of the density's feedback.", "The paramagnet is an insulator, with a gap of 1.1 eV, where the bands have a gap of 1.0 eV. In their nearest 0.5 eV, the main bodies of states are 23% Ir1 d and 10% Ir2 d on the filled side and 14% Ir1 d and 19% Ir2 d on the empty one. They begin 0.2 eV further apart than the gap's edges, so the few states that set it may be of another kind.", "Ir1's d shell holds 7.73 electrons with its share of the bonds (7.70 in the bands), and that number fluctuates by ±0.92. Electrons in each orbital, lowest level first: t₂g 1.85; t₂g 1.85; t₂g 1.93; eg 1.02; eg 1.08.", "Ir1's moment is 1.23 μB at any instant, as a root mean square along one axis, and 0.00 μB of that lasts rather than being screened. Its d states peak at about −6.1, −2.5 and +2.2 eV from the middle of the gap.", "Ir2's d shell holds 7.79 electrons with its share of the bonds (7.76 in the bands), and that number fluctuates by ±0.92. Electrons in each orbital, lowest level first (x lies along a, and z at right angles to a and b): t₂g 1.85; t₂g 1.87; t₂g (dx²−y²) 1.93; eg 1.06; eg 1.10.", "Ir2's moment is 1.23 μB at any instant, as a root mean square along one axis, and 0.02 μB of that lasts rather than being screened. Its d states peak at about −6.9, −3.2 and +1.6 eV from the middle of the gap. Peaks that lie over 1 eV away are rough, and may merge. A broad band may give none, though it holds many states. The gap is found from a self-energy that is continued from imaginary frequencies, so gaps that differ by under about 0.4 eV may differ only by noise."], "on_the_method": {"caveats": ["In their nearest 0.5 eV, the main bodies of states are 23% Ir1 d and 10% Ir2 d on the filled side and 14% Ir1 d and 19% Ir2 d on the empty one. They begin 0.2 eV further apart than the gap's edges, so the few states that set it may be of another kind."]}}, "run_times": {"this_calculation": ["Quantum ESPRESSO, DFPT@PBEsol linear-response Hubbard U with its ground state (24 atoms, 2 perturbed atoms, coarse k- and q-meshes): 41 min on 16 vCPUs (AMD EPYC)."]}}